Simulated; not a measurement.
{"formula": "TlZnP3O9", "space_group": "Pbcm", "property": "Bader charges", "method": {"name": "r²SCAN, with Bader's analysis of the density", "program": "our DFT code", "known_error": "In our tests on over 100 crystals, our DFT code's and VASP's mean charges of an element differed by 0.01 e in the median, and by about 0.3 e at most, in perchlorates, where our DFT code's match a calculation with all the electrons."}, "notes": ["Sites are numbered by element in the order of the structure's list, and are given only where an element's atoms differ by 0.05 e or more.", "A Bader charge is not an oxidation state: in a salt it's usually smaller, and in an alloy it also counts how the atoms share the space.", "Our own script averages the atoms' charges, and gives any maximum of the density on a bond between two like atoms of a non-metal or metalloid to those atoms.", "The values leave out spin–orbit coupling.", "The remaining notes are on the crystal's structure and ground state.", "The gap in r²SCAN is typically 20 to 30% too narrow, by our tests.", "With spin–orbit coupling a gap in r²SCAN is usually too narrow, so it needn't be nearer the real one than the gap without."], "caution": "The crystal's structure or ground state is in some doubt; see the notes after the results.", "structure": {"cell": {"a": 5.116, "b": 11.915, "c": 13.086}, "sites": [["Tl", "4d", 0.0399, 0.1234, 0.25], ["Zn", "4a", 0, 0, 0], ["P", "4c", 0.7476, 0.25, 0], ["P", "8e", 0.489, 0.0841, 0.6352], ["O", "4d", 0.4343, 0.8825, 0.25], ["O", "8e", 0.1037, 0.6562, 0.0475], ["O", "8e", 0.203, 0.0618, 0.629], ["O", "8e", 0.3258, 0.4958, 0.5986], ["O", "8e", 0.4526, 0.703, 0.5832]], "relaxed_in": "r²SCAN", "starting_structure": "a measured one from the Crystallography Open Database"}, "values": {"mean_charges_e": {"Tl": 0.87, "Zn": 1.49, "P": 3.87, "O": -1.55}, "charges_of_unlike_sites_e": {"O1": -1.61, "O2": -1.53, "O3": -1.52, "O4": -1.53, "O5": -1.61}, "mean_basin_volumes_Å3": {"Tl": 33.4, "Zn": 8.6, "P": 2.9, "O": 16.3}}, "ground_state": {"method": "r²SCAN", "program": "our DFT code", "energy_above_hull_meV_per_atom": 0, "magnetic_order": "none"}, "notes_on_the_results": {"notes": ["The remaining notes are on the crystal's structure and ground state.", "The ground state's band edges weren't searched for again with spin–orbit coupling, so its gap with that may be too wide."]}, "run_times": {"this_property": ["Our DFT code, r²SCAN single point with Bader charges (56 atoms, 60 k-points): 66 s on 16 vCPUs (AMD EPYC)."]}}